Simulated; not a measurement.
{"formula": "Cr2TiTe4", "space_group": "C2/m", "property": "shifts of the vibrations at Γ with pressure", "method": {"name": "harmonic modes at Γ, from force constants by displacements in r²SCAN+rVV10, in cells with 2% less and more volume, with the shape and atoms relaxed, in the same magnetic order", "program": "The DFT code, with our own scripts for the modes and their slopes", "known_error": "In our only test on a metal, Sb, the slope was nearly twice the measured one, while in 14 insulators without moments, half of 62 measured slopes, all under 10 cm⁻¹ per GPa, were met within 0.4."}, "notes": ["A Grüneisen parameter is −d ln ν/d ln V, and a slope is that times the frequency over the bulk modulus, both at zero pressure and 0 K.", "In our tests, two codes' Grüneisen parameters differed by up to 0.15 for lines above 170 cm⁻¹, and mostly by up to 0.4 for those from 90 to 150, and none under 90 was compared. For a line near 90 cm⁻¹ that pressure softens fast, they were −5.9 and −4.4.", "In our tests on 20 non-magnetic metals in r²SCAN, 1.5 times the k-points along each axis changed the highest line's Grüneisen parameter by 3% or less in 18, and by 10 and 14% in the other two.", "The cell's angles change too, so the axes' changes needn't add up to the volume's.", "The k-points can move a metal's low modes far: in our tests a denser mesh raised one by half in one metal, and made a large imaginary one real in another.", "The values leave out spin–orbit coupling.", "The remaining notes are on the crystal's structure and ground state.", "r²SCAN+rVV10 can give a metal moments that are too large, or that the real one lacks, and can choose the wrong order."], "caution": "Some of these results are doubtful; see the notes after them.", "values": {"highest_mode_slope_cm-1_per_GPa": 5.8, "highest_mode_gruneisen_parameter": 1.39, "least_gruneisen_parameter_of_modes_from_50_cm-1": 0.3, "modes": [{"frequency_cm-1": 78, "symmetry": "Bg", "allowed_in": "Raman", "gruneisen_parameter": 0.3, "slope_cm-1_per_GPa": 0.4, "kinetic_energy_and_motion": "Te 81%, Cr 19%"}, {"frequency_cm-1": 80, "symmetry": "Ag", "allowed_in": "Raman", "gruneisen_parameter": 0.5, "slope_cm-1_per_GPa": 0.6, "kinetic_energy_and_motion": "Te 92%"}, {"frequency_cm-1": 90, "symmetry": "Au", "allowed_in": "infrared", "gruneisen_parameter": 1.3, "slope_cm-1_per_GPa": 2.0, "kinetic_energy_and_motion": "Te 85%"}, {"frequency_cm-1": 95, "symmetry": "Bu", "allowed_in": "infrared", "gruneisen_parameter": 1.2, "slope_cm-1_per_GPa": 2.0, "kinetic_energy_and_motion": "Te 95%"}, {"frequency_cm-1": 103, "symmetry": "Ag", "allowed_in": "Raman", "gruneisen_parameter": 0.9, "slope_cm-1_per_GPa": 1.7, "kinetic_energy_and_motion": "Te 88%"}, {"frequency_cm-1": 113, "symmetry": "Bg", "allowed_in": "Raman", "gruneisen_parameter": 1.8, "slope_cm-1_per_GPa": 3.5, "kinetic_energy_and_motion": "Te 100%"}, {"frequency_cm-1": 121, "symmetry": "Bu", "allowed_in": "infrared", "gruneisen_parameter": 1.0, "slope_cm-1_per_GPa": 2.0, "kinetic_energy_and_motion": "Te 88%"}, {"frequency_cm-1": 123, "symmetry": "Ag", "allowed_in": "Raman", "gruneisen_parameter": 1.3, "slope_cm-1_per_GPa": 2.8, "kinetic_energy_and_motion": "Te 94%"}, {"frequency_cm-1": 143, "symmetry": "Ag", "allowed_in": "Raman", "gruneisen_parameter": 1.5, "slope_cm-1_per_GPa": 3.6, "kinetic_energy_and_motion": "Te 93%"}, {"frequency_cm-1": 179, "symmetry": "Au", "allowed_in": "infrared", "gruneisen_parameter": 2.27, "slope_cm-1_per_GPa": 7.0, "kinetic_energy_and_motion": "Ti 73%, Te 15%; stretches Ti–Te"}, {"frequency_cm-1": 180, "symmetry": "Bu", "allowed_in": "infrared", "gruneisen_parameter": 1.79, "slope_cm-1_per_GPa": 5.6, "kinetic_energy_and_motion": "Ti 53%, Cr 42%; stretches Ti–Te and Cr–Te"}, {"frequency_cm-1": 202, "symmetry": "Bu", "allowed_in": "infrared", "gruneisen_parameter": 1.64, "slope_cm-1_per_GPa": 5.7, "kinetic_energy_and_motion": "Ti 36%, Cr 34%, Te 30%; stretches Ti–Te and Cr–Te"}, {"frequency_cm-1": 204, "symmetry": "Bg", "allowed_in": "Raman", "gruneisen_parameter": 1.2, "slope_cm-1_per_GPa": 4.2, "kinetic_energy_and_motion": "Cr 81%, Te 19%; stretches Cr–Te"}, {"frequency_cm-1": 204, "symmetry": "Ag", "allowed_in": "Raman", "gruneisen_parameter": 1.41, "slope_cm-1_per_GPa": 5.0, "kinetic_energy_and_motion": "Cr 80%, Te 20%; stretches Cr–Te"}, {"frequency_cm-1": 210, "symmetry": "Au", "allowed_in": "infrared", "gruneisen_parameter": 1.21, "slope_cm-1_per_GPa": 4.4, "kinetic_energy_and_motion": "Cr 67%, Te 23%; stretches Cr–Te"}, {"frequency_cm-1": 217, "symmetry": "Bu", "allowed_in": "infrared", "gruneisen_parameter": 1.33, "slope_cm-1_per_GPa": 5.0, "kinetic_energy_and_motion": "Cr 47%, Ti 33%, Te 20%; stretches Cr–Te and Ti–Te"}, {"frequency_cm-1": 223, "symmetry": "Ag", "allowed_in": "Raman", "gruneisen_parameter": 1.22, "slope_cm-1_per_GPa": 4.7, "kinetic_energy_and_motion": "Cr 87%; stretches Cr–Te"}, {"frequency_cm-1": 242, "symmetry": "Bu", "allowed_in": "infrared", "gruneisen_parameter": 1.39, "slope_cm-1_per_GPa": 5.8, "kinetic_energy_and_motion": "Ti 49%, Cr 42%; stretches Ti–Te and Cr–Te"}], "bulk_modulus_GPa": 58, "percent_change_of_axes_for_1_percent_of_volume": {"a": 0.41, "b": 0.31, "c": 0.33}}, "structure": {"cell": {"a": 14.369, "b": 3.937, "c": 7.02, "beta": 118.48}, "sites": [["Cr", "4i", 0.2594, 0, 0.2761], ["Ti", "2a", 0, 0, 0], ["Te", "4i", 0.1235, 0, 0.45], ["Te", "4i", 0.3667, 0, 0.0315]], "relaxed_in": "r²SCAN+rVV10", "starting_structure": "a calculated one from the Materials Project"}, "ground_state": {"method": "r²SCAN+rVV10", "program": "dft", "energy_above_hull_meV_per_atom": 0, "magnetic_order": "ferromagnetic"}, "notes_on_the_results": {"notes": ["If it's really a metal, free electrons largely hide the infrared lines.", "A separate calculation of its harmonic spectrum, by frozen waves, found no imaginary mode at its own wavevectors.", "The remaining notes are on the crystal's structure and ground state.", "An estimate puts this formula's other structure higher. It rests on a stored DFT result in the DFT code's r²SCAN, shifted by a fit to the scale of the DFT code's r²SCAN+rVV10. Only the shift depends on a structure that a learned potential relaxed."]}, "run_times": {"this_property": ["r²SCAN+rVV10 relaxation in a fixed cell, 9 runs (7 atoms, 512 k-points, spin-polarised): from 26 s to 70 s (both of those: 3 steps) on 16 vCPUs, summing to 6.1 min.", "r²SCAN+rVV10 finite-difference Γ-point phonons with their ground state, 3 runs (7 atoms, 512 k-points, spin-polarised): 10 to 13 min each on 16 vCPUs (AMD EPYC), summing to 35 min.", "Together these used 11 vCPU-hours."]}}